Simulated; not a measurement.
{"formula": "C9H15NO7S", "space_group": "P1", "property": "spin–orbit splittings at the band edges", "method": {"name": "r²SCAN with spin–orbit coupling", "program": "dft", "known_error": "In our tests on 11 semiconductors with no atom heavier than tellurium, r²SCAN's split-off energies were typically 5% under the measured ones (in Carrier and Wei, arXiv:cond-mat/0403409), while its gaps are usually too narrow, and its spin splittings have had only one test against measurement (Sakano et al., arXiv:1205.3005)."}, "notes": ["The bands, and so the gap, were made self-consistent with spin–orbit coupling, with no atom moved.", "Coordinates of k are in the reciprocal axes of the conventional cell.", "The remaining notes are on the crystal's structure and ground state.", "In a crystal of molecules, the gap in r²SCAN+rVV10 was typically 35 to 45% narrower than by G₀W₀ in our tests."], "structure": {"cell": {"a": 5.954, "b": 6.548, "c": 7.263, "alpha": 80.19, "beta": 84.43, "gamma": 88.48}, "sites": [["C", "1a", 0, 0, 0], ["C", "1a", 0.0205, 0.7904, 0.9345], ["C", "1a", 0.1571, 0.4956, 0.654], ["C", "1a", 0.6021, 0.759, 0.0383], ["C", "1a", 0.6301, 0.0814, 0.8544], ["C", "1a", 0.7543, 0.067, 0.031], ["C", "1a", 0.7929, 0.6551, 0.5412], ["C", "1a", 0.8261, 0.6428, 0.0084], ["C", "1a", 0.9462, 0.6203, 0.6968], ["H", "1a", 0.0973, 0.1169, 0.9011], ["H", "1a", 0.1112, 0.3402, 0.6378], ["H", "1a", 0.1805, 0.7178, 0.9717], ["H", "1a", 0.2273, 0.9605, 0.5456], ["H", "1a", 0.2475, 0.5677, 0.5217], ["H", "1a", 0.2683, 0.4859, 0.7662], ["H", "1a", 0.4528, -0.0098, 0.3737], ["H", "1a", 0.467, 0.6532, 0.1033], ["H", "1a", 0.4931, 0.195, 0.8557], ["H", "1a", 0.6456, 0.7436, 0.5844], ["H", "1a", 0.7401, 0.1158, 0.7241], ["H", "1a", 0.7361, 0.2063, 0.0933], ["H", "1a", 0.7407, 0.5057, 0.5134], ["H", "1a", 0.858, 0.5443, 0.1411], ["H", "1a", 0.8803, 0.7392, 0.4135], ["O", "1a", 0.009, 0.8178, 0.7367], ["O", "1a", 0.1043, 0.9619, 0.176], ["O", "1a", 0.2636, 0.309, 0.1428], ["O", "1a", 0.535, 0.878, 0.8712], ["O", "1a", 0.6362, 0.9034, 0.1576], ["O", "1a", 0.8236, 0.5181, 0.8671], ["O", "1a", 0.9366, 0.2079, 0.3748], ["N", "1a", 0.31, 0.0526, 0.4325], ["S", "1a", 0.146, 0.1539, 0.279]], "relaxed_in": "r²SCAN+rVV10", "starting_structure": "a measured one from the Crystallography Open Database"}, "values": {"r²SCAN_gap_without_the_coupling_eV": 5.76, "r²SCAN_gap_with_the_coupling_eV": 5.76, "valence_top_at": "zone-boundary point k = (0.5, 0.5, 0.5)", "conduction_bottom_at": "near k = (0.1, 0.1, 0.21)", "valence_spin_splitting_meV": 0, "valence_spin_splitting_coefficient_α_eV_Å": "under 0.05", "conduction_spin_splitting_meV": 1}, "ground_state": {"method": "r²SCAN+rVV10", "program": "dft", "energy_above_hull_meV_per_atom": 252, "magnetic_order": "none"}, "notes_on_the_results": {"notes": ["Without the coupling, neither edge is a threefold level that lies clear of the other bands, so no split-off energy is given.", "Spins at the valence edge: the band's two branches lie within 1 meV of each other. Near the zone-boundary point k = (0.5, 0.5, 0.5) they have no splitting that is linear in k, or one with a coefficient under 0.05 eV Å.", "Spins at the conduction edge: the band's two branches lie 1.5 meV apart. The edge is a valley away from the k-points at which time reversal makes them meet, so it has no linear coefficient."]}, "run_times": {"this_property": ["r²SCAN single point, 2 runs (33 atoms): 6 s (36 k-points) and 16 s (150 k-points) on 16 vCPUs (AMD EPYC).", "r²SCAN single point with band energies, 3 runs (33 atoms, 36 k-points): from 9 s (bands at 47 k-points) to 24 s (bands at 146 k-points) on 16 vCPUs (AMD EPYC), summing to 45 s.", "r²SCAN+SOC single point with band energies (33 atoms, 36 k-points, with a search for the band edges over many further k-points): 88 s on 16 vCPUs (AMD EPYC).", "Together these used 41 vCPU-minutes."]}}